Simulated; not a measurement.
{"formula": "Zr4TiZn", "space_group": "Cmmm", "property": "relaxed structure and formation energy", "method": {"name": "r²SCAN", "program": "dft", "known_error": "On alloys and other crystals with few anions or none in our tests, it missed measured formation enthalpies by 0.05 eV per atom and volumes by 1.5% on average. Its competing phases and elements may have used any of our builds. Put on one zero, their energies agreed within 0.13 meV per atom in nine of ten, but about one magnetic run in fifty ended in another state."}, "notes": ["The hull is built from a list of measured and predicted phases of these elements, in the same method. Most of those were relaxed by a learned potential and then loosely by DFT, which in a few left the potential's cell as it was.", "In our tests the cohesive energies of 22 transition metals missed by 0.4 eV per atom on average, and a compound carries its elements' errors in proportion.", "The states at the Fermi level are averaged over about 0.1 eV.", "A label such as Zr1 counts that element's sites, in the structure's order.", "The formation energy is relative to ω-Zr (lower in r²SCAN than its usual form), ω-Ti (lower in r²SCAN than its usual form) and hcp Zn.", "Our list of phases has no other structure of this formula, so none was compared.", "r²SCAN can give a metal moments that are too large, or that the real one lacks, and can choose the wrong order."], "structure": {"cell": {"a": 4.668, "b": 11.551, "c": 4.665}, "sites": [["Zr", "4i", 0, 0.3399, 0], ["Zr", "4j", 0, 0.1575, 0.5], ["Ti", "2a", 0, 0, 0], ["Zn", "2c", 0.5, 0, 0.5]], "relaxed_in": "r²SCAN", "before_relaxation": {"source": "a calculated one from the Alexandria database", "space_group": "Cmmm", "cell": {"a": 4.629, "b": 11.731, "c": 4.62}, "sites": [["Zr", "4i", 0, 0.3404, 0], ["Zr", "4j", 0, 0.158, 0.5], ["Ti", "2a", 0, 0, 0], ["Zn", "2c", 0.5, 0, 0.5]]}}, "values": {"formation_energy_eV_per_atom": -0.058, "energy_above_hull_meV_per_atom": 50, "cohesive_energy_eV_per_atom": 4.88, "band_gap_eV": 0.0, "states_at_fermi_level_per_eV_per_atom": 0.84, "unenhanced_sommerfeld_coefficient_mJ_per_K2_per_mol_of_atoms": 1.98, "density_g_per_cm3": 6.31, "volume_Å3_per_atom": 20.96, "magnetic_order": "ferromagnetic", "kind_of_order_is_decided_in_this_method": true, "net_moment_μB_per_formula_unit": 2.87, "dimensions_of_bonding": 3, "is_polar": false, "nearest_neighbours_Å": {"Zr–Ti": 2.96, "Zr–Zn": 2.96}, "neighbours": {"Zr1": "2 Zn at 2.98 Å, 2 Ti at 2.98 Å and 9 Zr (8 at 3.12 to 3.30 and 1 at 3.70 Å)", "Zr2": "2 Ti at 2.96 Å, 2 Zn at 2.96 Å and 9 Zr at 3.14 to 3.64 Å", "Ti": "8 Zr (4 at 2.96 and 4 at 2.98 Å) and 4 Zn at 3.30 Å [distorted cuboctahedron]", "Zn": "8 Zr (4 at 2.96 and 4 at 2.98 Å) and 4 Ti at 3.30 Å [distorted cuboctahedron]"}, "lowest_mixture_of_other_formulas": [{"formula": "Zr", "share_of_atoms": 0.5}, {"formula": "ZrZn", "space_group": "Pm-3m", "share_of_atoms": 0.333, "formation_energy_eV_per_atom": -0.322, "structure_is_from": "the Materials Project"}, {"formula": "Ti", "share_of_atoms": 0.167}], "energy_above_that_mixture_meV_per_atom": 50}, "notes_on_the_results": {"notes": ["DFT reaches this structure both by itself and after a learned potential has taken the relaxation's first steps. No distortion of lower symmetry was looked for, except any that an order of spins or orbitals brings, so the crystal may be unstable against one."]}, "run_times": {"relaxation_and_ground_state": ["The learned potential PET-MAD, first guess at the structure, which DFT may not use (6 atoms): 12 s on 4 vCPUs (AMD EPYC).", "r²SCAN single point, 8 runs: from 9 s (6 atoms, 256 k-points, light settings) to 27 s (12 atoms, 128 k-points, spin-polarised, light settings) on 4 vCPUs (Intel Xeon), summing to 2.4 min.", "r²SCAN single point, 6 runs (spin-polarised): from 7 s (12 atoms, 128 k-points, light settings) to 65 s (24 atoms, 216 k-points) on 16 vCPUs, summing to 2.9 min.", "r²SCAN relaxation, 4 runs (spin-polarised): from 6 s (6 atoms, 288 k-points, 2 steps) to 24 s (6 atoms, 288 k-points, 9 steps) on 16 vCPUs, summing to 60 s.", "r²SCAN relaxation (6 atoms, 120 k-points, spin-polarised, 3 steps): 17 s on 4 vCPUs (Intel Xeon).", "r²SCAN single point with band energies (6 atoms, 864 k-points, bands at 268 k-points, spin-polarised): 30 s on 16 vCPUs (Intel Xeon).", "Together these used 82 vCPU-minutes."]}}